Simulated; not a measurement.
{"formula": "NaSmP2S6", "space_group": "P2_1/c", "property": "relaxed structure and ground state", "method": {"name": "r²SCAN+D3", "program": "our DFT code", "in_general": "The crystal is relaxed with density functional theory in our DFT code, a plane-wave PAW code, using r²SCAN+D3, with spin. That is r²SCAN, a meta-GGA functional, with the D3(BJ) correction for dispersion forces. DFT starts from a learned potential's guess (PET-MAD or PET-OMat) where that lies near the starting structure, and from the starting structure too where the guess goes far. A few collinear magnetic orders are tried wherever a moment survives, and the relaxation keeps the starting symmetry unless such an order lowers it. All this is at 0 K, for perfectly ordered crystals, without zero-point energy, spin–orbit coupling or a Hubbard U. D3 adds an attraction between pairs of atoms, whose strength goes by their elements and their numbers of neighbours. It is used with Becke–Johnson damping and without its three-body term. D4 has one, but its pair terms differ too, since they depend on charges and have other fitted numbers. In the binding between layers, chains or molecules, that difference outweighed the triples in about half of 38 crystals that we compared. For some elements the pairs' strength can change abruptly with the number of neighbours, which put steps of up to 75 meV per atom in the energies of their measured crystals as we scaled the cells. Such steps turned up with Cr, Mn, Fe, Co, Ni, Ge, Mo, Tc, Ru, Pd, In, Sn, W, Re, Tl and Pb, though seldom with some of them.", "caveats": ["Sm's empty 4f level may really lie below the conduction band, and narrow the gap.", "Holding 4f in the core leaves false steps in formation energy. Beyond La's own error against measurement, our sesquioxides in plain r²SCAN are bound too weakly by 0.4 eV for each Pr, 0.25 for Nd and 0.1 for Sm, and too strongly by up to 0.1 for Tb to Er and 0.2 for Tm.", "The steps are smaller in alloys. The energy above competing phases mostly cancels these steps. A frozen 4f shell overstates the lanthanides' contraction. In our r²SCAN tests against measured cells, insulators' volumes were typically 2% too large with Pr or Nd and 1 to 2% too small with Dy to Tm, against 0.5% too large with Y, La or Lu.", "Our PAW files hold the 4f electrons of Sm in the core, as those of a trivalent ion, so its 4f moments and levels are left out unless a method treats that shell by name."]}, "notes": ["Sm is calculated as trivalent, with its 4f electrons held in the core, so their moment and levels are left out. Its PAW file is pslibrary's, regenerated by Quantum ESPRESSO 7.5's atomic code with an added f projector that was set by agreement with VASP.", "Holding 4f in the core leaves false steps in formation energy. Beyond La's own error against measurement, our sesquioxides in plain r²SCAN are bound too weakly by 0.4 eV for each Pr, 0.25 for Nd and 0.1 for Sm, and too strongly by up to 0.1 for Tb to Er and 0.2 for Tm. Gd's and Lu's, with 4f in the valence, are 0.15 and 0.2 too weak on that scale. The steps are smaller in alloys. The energy above competing phases mostly cancels these steps. A frozen 4f shell overstates the lanthanides' contraction. In our r²SCAN tests against measured cells, insulators' volumes were typically 2% too large with Pr or Nd and 1 to 2% too small with Dy to Tm, against 0.5% too large with Y, La or Lu. Sm's empty 4f level may really lie below the conduction band, and narrow the gap."], "values": {"volume_Å3_per_atom": 21.55, "density_g_per_cm3": 3.3, "band_gap_eV": 3.13, "least_direct_gap_eV": 3.22, "magnetic_order_without_4f_moments": "none"}, "structure": {"cell": {"a": 11.512, "b": 7.295, "c": 11.025, "beta": 111.44}, "sites": [["Na", "4e", 0.142, 0.1119, 0.38], ["Sm", "4e", 0.3452, 0.6114, 0.5899], ["P", "4e", 0.1889, 0.6147, 0.2463], ["P", "4e", 0.3224, 0.1043, 0.7492], ["S", "4e", 0.082, 0.5043, 0.3336], ["S", "4e", 0.1163, 0.6977, 0.0597], ["S", "4e", 0.2143, 0.2021, 0.1319], ["S", "4e", 0.303, 0.684, 0.8522], ["S", "4e", 0.4059, 0.1888, 0.9367], ["S", "4e", 0.4491, 0.5198, 0.186]], "relaxed_in": "r²SCAN+D3", "starting_structure": "a measured one from the Crystallography Open Database", "before_relaxation": {"space_group": "P2_1/c", "cell": {"a": 11.579, "b": 7.299, "c": 11.072, "beta": 111.3}, "sites": [["Na", "4e", 0.1397, 0.109, 0.3791], ["Sm", "4e", 0.3461, 0.6099, 0.5906], ["P", "4e", 0.1927, 0.6145, 0.2493], ["P", "4e", 0.3232, 0.1036, 0.7495], ["S", "4e", 0.0879, 0.5068, 0.3385], ["S", "4e", 0.1191, 0.7004, 0.0651], ["S", "4e", 0.216, 0.2029, 0.1333], ["S", "4e", 0.307, 0.6853, 0.8547], ["S", "4e", 0.407, 0.1877, 0.9356], ["S", "4e", 0.4491, 0.5197, 0.1857]]}}, "measured": ["Measured at an unlisted temperature: a = 11.579 Å, b = 7.299 Å, c = 11.072 Å and β = 111.30° (Goh et al., Journal of Solid State Chemistry 160, 195, 2001; COD 1526110). The relaxed volume is 1.1% smaller. In the measured cell, the relaxed fractional coordinates put every atom within 0.08 Å of its measured place."], "notes_on_the_results": {"notes": ["Relaxed NaSmP₂S₆: space group P2_1/c, 40 atoms in the primitive cell, 21.55 Å³ per atom, 3.30 g/cm³", "Neighbours: Na has 8 S at 2.89 to 3.34 Å. Sm has 9 S at 2.87 to 3.39 Å. P1 and P2 have 3 S at 1.99 to 2.04 Å and 1 P at 2.21 Å. S1 has 1 P at 1.99 Å, 2 Na at 2.89 and 2.95 Å and 1 Sm at 3.39 Å. S2 and S3 have 1 P at 2.01 Å, 1 Sm at 2.87 to 2.89 Å and 2 Na at 2.93 to 3.34 Å. S4 and S5 have 1 P at 2.03 Å, 2 Sm at 2.90 to 3.15 Å and 1 Na at 2.93 to 3.22 Å. S6 has 1 P at 2.04 Å and 2 Sm at 2.89 and 2.98 Å. The shortest Sm–P distance is 3.53 Å and Na–P 3.55 Å.", "Formation energy: −1.120 eV per atom, from bcc Na (space group Im-3m), rhombohedral Sm (space group R-3m), black P (space group Cmce; measured enthalpies usually start from red P or else from white P, which lies higher) and orthorhombic S₈ (space group Fddd).", "Magnetism: no moments survive from a start with parallel spins. Sm's 4f moment is left out, since its 4f electrons are held in the core.", "Band gap (r²SCAN+D3): 3.13 eV, indirect, from a point near k = (0.37, 0.24, −0.38) to a point near k = (0.06, 0, −0.41). At their nearest, the two edges' k-points lie 0.28 Å⁻¹ apart. The least direct gap is 3.22 eV, at Γ. Here k is in the reciprocal axes of the conventional cell."]}, "run_times": {"this_calculation": ["The learned potential PET-OMat, first guess at the structure, which DFT may not use (40 atoms): 16 s on 4 vCPUs (AMD EPYC).", "Our DFT code, r²SCAN+D3 single point, 2 runs (40 atoms): 17 s (48 k-points) and 34 s (12 k-points, spin-polarised) on 16 vCPUs (Intel Xeon).", "Our DFT code, r²SCAN+D3 relaxation (40 atoms, 12 k-points, 7 steps): 29 s on 16 vCPUs (Intel Xeon).", "Our DFT code, r²SCAN+D3 single point with band energies, 3 runs (40 atoms, 12 k-points): from 22 s (bands at 26 k-points) to 32 s (bands at 51 k-points) on 16 vCPUs (Intel Xeon), summing to 83 s.", "s-dftd3, D3 dispersion energies at several volumes (40 atoms): 1 s on 4 vCPUs (AMD EPYC).", "Together these used 45 vCPU-minutes."]}}